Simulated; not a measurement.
{"material": "amorphous Zr₅₁Nb₄₉ oxide", "family": "amorphous high-κ oxides", "design": {"base": "Zr", "second": "Nb", "second_percent": 49, "third": null, "third_percent": 0, "fourth": null, "fourth_percent": 0, "nitrogen": 0}, "nominal_atomic_percent": {"Nb": 15.1, "O": 69.18, "Zr": 15.72}, "method": "One cell of this glass, which learned potentials quenched from the melt and DFT then relaxed. One cell's values scatter about the glass's. Springs kept the hot anions from pairing. So fast a quench leaves more disorder than a real glass has, and the composition may really crystallise or unmix. VASP then calculated the cells in r²SCAN+rVV10 at one k-point, without spin. A cell counts as relaxed if no force is over 0.15 eV/Å. A learned potential proposes how the ions follow a strain or a field, and directions in which it slides are pinned. That can leave one cell's modulus a fifth too high. The moduli are Voigt's averages, an upper bound. Neighbours are counted within 1.32 times the cation's usual distance to its three nearest anions, and their means are over the cations. The mean bond length averages each kind of bond's median. The formation energy is from the elements' crystals and molecules, whose runs had their own cutoff and k-meshes, with no correction. The electrons' responses are plain r²SCAN's. The spectrum is of independent electrons on a finer mesh, with the empty bands raised by HSE06's shift. Tauc's line is fitted where α is 30,000 to 200,000 per cm, and no gap is given where it ends well below the cells' lowest transitions. The index is at 633 nm, from ε∞ in a finite field, with that spectrum's dispersion.", "check_against_measurements": {"summary": "Against measurements on dense films and bulk glasses of oxides and oxynitrides, this method's mean error, and its root-mean-square error in a change, were: density 1% low and 5% (45 cases); Young's modulus 18% low and 21% (29 cases); index 1% high and 3% (34 cases); dielectric constant κ 3% low and 37% (76 cases); Tauc gap 13% low and 23% (31 cases, and 1 with no value). Over amorphous materials of all sorts, they were 1% high and 2% for 50 bond lengths, and 1% high and 13% for 53 coordination numbers. No formation energy or thermal conductivity was compared.", "properties": {"density": {"bar": "met", "least_change_taken_as_resolved": "12%"}, "Young's modulus": {"bar": "missed, with an error in a change of 21% (23% among films), against a bar of 11% and 64% for predicting no change", "least_change_taken_as_resolved": "26%"}, "refractive index": {"bar": "missed, with an error in a change of 4.1% among films, against a bar of 3.5% and 19% for predicting no change", "least_change_taken_as_resolved": "7%"}, "dielectric constant κ": {"bar": "missed, with an error in a change of 37% (45% among films), against a bar of 15% and 90% for predicting no change", "least_change_taken_as_resolved": "57%"}, "Tauc gap": {"bar": "missed, with an error in a change of 23%, against a bar of 9% and 39% for predicting no change", "least_change_taken_as_resolved": "26%"}, "mean bond length": {"bar": "missed, with an error in a change of 2.7% among films, against a bar of 2% and 22% for predicting no change", "least_change_taken_as_resolved": "4%"}, "mean coordination number": {"bar": "missed, with an error in a change of 13% (15% among films), against a bar of 10% and 69% for predicting no change", "least_change_taken_as_resolved": "17%"}}}, "known_limit": "In the comparison with measurements, five of nine films with much La or Zr had a calculated κ of 1.6 to 1.8 times the measured one, though two of LaLuO₃ had a third too little. So a rise in κ that comes from adding either may not be real.", "atoms_in_the_cell": {"Nb": 16, "O": 72, "Zr": 16}, "density_g_per_cm3": 5.139, "youngs_modulus_gpa": 112.469, "mean_coordination": 6.281, "mean_bond_length_angstrom": 2.065, "formation_energy_ev_per_atom": -3.221, "static_dielectric_constant": 22.365, "refractive_index": 2.237, "tauc_gap_ev": 4.41, "bulk_modulus_gpa": 102.857, "shear_modulus_gpa": 42.675, "electronic_dielectric_constant": 4.781, "hse06_gap_between_levels_at_gamma_ev": 4.45, "failures": [], "structure_from_the_learned_potential": {"cubic_cell_side_angstrom": 11.006, "positions_angstrom": {"Nb": [[9.201, 1.951, 7.457], [0.239, 1.628, 1.625], [3.018, 7.825, 7.948], [0.875, 8.838, 10.572], [8.456, 8.393, 7.027], [1.568, 7.193, 2.867], [2.521, 2.024, 6.653], [6.57, 8.835, 2.168], [6.417, 1.515, 9.72], [7.044, 6.399, 10.798], [1.725, 4.925, 0.323], [9.415, 4.969, 9.358], [8.731, 5.307, 5.776], [4.976, 3.251, 1.05], [9.813, 10.029, 3.83], [0.329, 10.627, 7.224]], "O": [[0.47, 5.046, 9.756], [7.663, 5.694, 9.081], [7.069, 4.945, 4.836], [6.7, 9.485, 7.103], [10.062, 9.104, 0.245], [9.873, 4.28, 4.826], [5.306, 0.267, 8.927], [8.748, 3.678, 10.522], [4.719, 2.576, 10.199], [1.451, 3.482, 6.071], [10.801, 11.0, 2.64], [10.03, 0.972, 0.256], [8.234, 8.711, 8.903], [8.565, 8.959, 2.737], [1.814, 1.013, 0.945], [10.38, 8.591, 7.284], [0.672, 7.275, 0.957], [9.271, 6.243, 10.846], [5.028, 9.582, 0.974], [2.285, 0.667, 5.448], [5.372, 4.639, 6.924], [9.532, 7.019, 5.424], [2.755, 3.812, 8.342], [4.59, 5.921, 4.529], [4.388, 4.654, 2.121], [1.606, 6.488, 7.031], [6.484, 10.597, 2.906], [8.549, 0.434, 3.968], [6.306, 7.772, 3.634], [7.34, 6.856, 6.687], [2.845, 3.559, 0.38], [1.877, 9.263, 6.935], [9.071, 2.449, 2.434], [6.643, 1.857, 0.614], [10.574, 1.271, 6.351], [0.853, 2.377, 3.309], [4.165, 6.322, 8.121], [8.245, 3.604, 6.794], [6.373, 1.902, 4.442], [5.545, 7.015, 1.349], [0.965, 6.023, 4.425], [0.364, 10.159, 9.304], [10.865, 8.221, 3.184], [9.53, 10.92, 7.942], [10.002, 5.565, 2.476], [8.469, 9.467, 5.431], [1.639, 0.908, 7.94], [7.675, 8.141, 0.672], [3.153, 7.654, 2.104], [3.02, 6.135, 10.723], [9.92, 5.545, 7.518], [6.245, 2.92, 8.377], [3.962, 8.859, 9.192], [0.081, 9.866, 5.295], [1.797, 5.304, 2.239], [1.475, 7.724, 9.265], [2.459, 9.449, 0.335], [5.739, 4.875, 10.678], [4.347, 2.235, 6.544], [3.023, 10.319, 3.193], [0.063, 3.632, 1.197], [8.332, 1.554, 9.165], [5.832, 7.584, 9.94], [7.654, 5.85, 1.683], [4.083, 8.174, 6.365], [4.976, 10.459, 5.261], [10.35, 3.236, 8.3], [7.259, 10.636, 10.345], [6.675, 3.65, 2.252], [7.442, 1.225, 6.651], [2.113, 8.179, 4.475], [4.46, 1.717, 1.979]], "Zr": [[3.496, 10.974, 1.533], [6.872, 10.827, 5.301], [5.33, 6.501, 6.186], [8.866, 4.16, 1.457], [6.2, 9.443, 9.06], [4.042, 7.848, 0.238], [5.869, 5.636, 3.008], [4.704, 4.258, 8.851], [3.156, 9.852, 5.14], [0.506, 7.681, 5.716], [9.566, 7.469, 1.591], [6.308, 2.975, 6.181], [7.243, 1.592, 2.667], [0.385, 4.281, 3.439], [1.022, 4.65, 7.693], [9.28, 10.652, 10.012]]}}, "structure_relaxed_by_dft": {"cubic_cell_side_angstrom": 10.981, "positions_angstrom": {"Nb": [[9.171, 1.946, 7.399], [0.224, 1.631, 1.555], [2.98, 7.792, 7.959], [0.867, 8.827, 10.561], [8.463, 8.362, 6.966], [1.597, 7.143, 2.887], [2.518, 2.119, 6.723], [6.57, 8.806, 2.176], [6.397, 1.49, 9.696], [7.039, 6.392, 10.791], [1.695, 4.912, 0.323], [9.376, 4.923, 9.317], [8.684, 5.283, 5.778], [4.971, 3.224, 1.057], [9.832, 10.03, 3.809], [0.461, 10.708, 7.205]], "O": [[0.482, 5.036, 9.69], [7.674, 5.748, 9.045], [7.049, 4.877, 4.802], [6.685, 9.451, 7.033], [10.034, 9.038, 0.223], [9.866, 4.242, 4.884], [5.279, 0.273, 8.849], [8.62, 3.652, 10.463], [4.711, 2.56, 10.183], [1.448, 3.499, 6.002], [10.813, 10.95, 2.574], [9.977, 0.916, 0.231], [8.219, 8.732, 8.848], [8.565, 8.932, 2.734], [1.807, 1.013, 0.876], [10.352, 8.549, 7.264], [0.689, 7.233, 0.983], [9.279, 6.137, 10.873], [5.011, 9.553, 1.038], [2.118, 0.563, 5.721], [5.337, 4.639, 6.911], [9.496, 6.989, 5.404], [2.733, 3.715, 8.253], [4.57, 5.901, 4.522], [4.379, 4.643, 2.106], [1.598, 6.482, 7.012], [6.497, 10.574, 2.93], [8.578, 0.462, 3.954], [6.286, 7.77, 3.658], [7.316, 6.815, 6.653], [2.822, 3.551, 0.336], [1.87, 9.232, 6.969], [9.102, 2.46, 2.391], [6.618, 1.802, 0.62], [10.549, 1.352, 6.289], [0.866, 2.347, 3.242], [4.126, 6.29, 8.135], [8.183, 3.661, 6.857], [6.372, 1.914, 4.396], [5.566, 6.999, 1.349], [0.996, 5.997, 4.448], [0.397, 10.124, 9.272], [10.863, 8.179, 3.228], [9.588, 10.935, 7.872], [10.016, 5.535, 2.521], [8.478, 9.442, 5.387], [1.573, 1.05, 8.068], [7.674, 8.13, 0.658], [3.19, 7.596, 2.143], [3.024, 6.115, 10.715], [9.914, 5.564, 7.5], [6.195, 2.898, 8.333], [3.937, 8.838, 9.198], [0.107, 9.869, 5.279], [1.8, 5.246, 2.254], [1.471, 7.681, 9.275], [2.455, 9.406, 0.382], [5.746, 4.872, 10.642], [4.317, 2.23, 6.43], [2.933, 10.372, 3.234], [0.05, 3.632, 1.101], [8.294, 1.498, 9.111], [5.83, 7.578, 9.925], [7.677, 5.879, 1.724], [4.073, 8.172, 6.386], [4.937, 10.496, 5.254], [10.309, 3.241, 8.289], [7.197, 10.589, 10.307], [6.679, 3.654, 2.202], [7.454, 1.252, 6.574], [2.128, 8.154, 4.495], [4.421, 1.73, 2.005]], "Zr": [[3.456, 10.955, 1.552], [6.856, 10.788, 5.252], [5.301, 6.509, 6.179], [8.875, 4.177, 1.415], [6.152, 9.416, 8.982], [4.034, 7.824, 0.25], [5.858, 5.613, 3.007], [4.687, 4.244, 8.84], [3.125, 9.843, 5.163], [0.484, 7.689, 5.689], [9.564, 7.43, 1.614], [6.286, 2.995, 6.135], [7.271, 1.589, 2.653], [0.398, 4.248, 3.495], [0.975, 4.665, 7.644], [9.229, 10.592, 9.92]]}}, "run_times": ["melt and quench on the learned potential PET-MAD-S 1.6 (with VASP's single points, to correct its pressure), 6 runs (97 to 104 atoms): 6,496 to 9,481 s each on 4 vCPUs (AMD EPYC).", "r²SCAN+rVV10 relaxation in VASP, 6 runs (97 to 104 atoms): 423 to 1,156 s each on 16 vCPUs (AMD EPYC, Intel Xeon).", "r²SCAN response to a field in VASP, 4 runs (97 to 104 atoms): 2,808 to 4,206 s each on 16 vCPUs (AMD EPYC).", "r²SCAN+rVV10 force constants in VASP, 4 runs (97 to 104 atoms): 559 to 879 s each on 16 vCPUs (AMD EPYC, Intel Xeon).", "r²SCAN+rVV10 elastic constants in VASP, 6 runs (97 to 104 atoms): 900 to 1,486 s each on 16 vCPUs (AMD EPYC, Intel Xeon).", "HSE06 levels in VASP, 4 runs (97 to 104 atoms): 270 to 340 s each on 16 vCPUs (AMD EPYC, Intel Xeon).", "r²SCAN optical spectrum in VASP, 4 runs (97 to 104 atoms): 710 to 1,347 s each on 16 vCPUs (AMD EPYC)."]}